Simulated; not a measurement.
{"material": "amorphous C₈₅Si₁₅ at 2.808 g/cm³", "nominal_atomic_percent": {"C": 85.0, "Si": 15.0}, "how_its_cells_were_made": "Learned potentials (NEPs) cooled 6 melts of about 100 atoms (starting temperature 4700 to 5000 K) at 160 to 690 K/ps, at the stated density. Of several coolings of each, the amorphous one of lowest energy was annealed by the learned potential PET-MAD. The amorphous ones were 5 from NEP89. VASP, in r²SCAN+rVV10 without spin, then relaxed each glass's atoms at 0 K. Springs hindered gas molecules from forming while it was hot. The density is an input. So fast a quench leaves far more dangling bonds than a real film has, and the composition may really crystallise or unmix.", "remarks": ["Some of these results are doubtful; see the notes after them."], "cell": "Number 3 of 5. One cell's values scatter about the glass's.", "atoms_in_the_cell": {"C": 85, "Si": 15}, "structure": {"method": "A learned potential's quench, last relaxed in r²SCAN+rVV10 by our DFT code.", "cubic_cell_side_angstrom": 9.483, "positions_angstrom": {"C": [[7.33, 5.65, 0.18], [8.67, 0.1, 0.2], [3.71, 2.12, 4.51], [0.41, 9.06, 9.47], [6.38, 8.91, 4.11], [2.64, 5.74, 7.39], [7.6, 9.12, 8.88], [5.19, 9.11, 8.47], [6.88, 1.76, 6.36], [3.16, 6.98, 4.33], [7.48, 3.13, 6.62], [8.38, 7.73, 4.92], [1.55, 0.32, 4.71], [7.69, 0.72, 5.93], [4.24, 2.24, 6.91], [1.6, 9.16, 0.87], [7.18, 8.85, 5.4], [4.83, 0.13, 1.63], [5.92, 5.85, 0.81], [0.7, 8.58, 8.17], [0.1, 4.65, 0.64], [5.43, 1.77, 6.1], [7.54, 8.7, 3.02], [7.01, 1.62, 3.15], [1.76, 6.18, 6.42], [1.89, 3.13, 5.63], [2.09, 8.59, 8.08], [4.15, 7.88, 4.97], [4.98, 7.12, 2.91], [2.9, 5.71, 2.01], [6.75, 8.12, 6.64], [8.39, 1.01, 1.24], [8.94, 8.59, 3.84], [2.15, 0.32, 3.46], [1.38, 5.59, 2.57], [4.6, 6.46, 0.12], [0.75, 4.44, 1.94], [5.31, 8.26, 7.19], [2.93, 9.19, 6.94], [0.74, 1.32, 6.75], [4.11, 8.45, 6.28], [0.66, 2.83, 6.36], [2.21, 3.99, 4.61], [4.58, 0.75, 2.79], [0.54, 8.11, 2.89], [0.28, 6.1, 6.64], [6.17, 0.17, 1.2], [2.23, 5.64, 8.86], [5.25, 7.93, 4.07], [0.4, 6.81, 2.41], [2.96, 2.07, 5.83], [7.43, 7.36, 2.29], [2.13, 6.3, 4.98], [3.17, 5.86, 0.44], [5.76, 0.94, 3.75], [8.79, 2.37, 1.31], [1.53, 9.03, 2.42], [5.05, 1.58, 4.83], [8.36, 5.48, 1.09], [9.11, 3.18, 0.08], [7.77, 8.57, 7.68], [9.15, 0.39, 6.2], [1.42, 5.25, 4.17], [8.55, 6.53, 2.04], [7.84, 5.36, 8.3], [7.37, 6.69, 6.32], [3.26, 1.31, 3.23], [0.1, 0.24, 4.72], [6.33, 9.36, 9.36], [8.92, 7.31, 6.28], [9.33, 5.64, 8.0], [6.14, 6.6, 2.16], [7.33, 0.53, 2.12], [9.12, 8.54, 7.13], [3.67, 3.67, 4.21], [3.63, 6.64, 2.97], [2.59, 8.64, 9.43], [2.58, 2.28, 2.14], [6.34, 4.23, 6.61], [0.78, 5.39, 8.99], [6.82, 5.62, 7.23], [8.78, 3.31, 5.72], [2.1, 0.77, 6.06], [7.67, 6.35, 4.84], [4.0, 5.32, 6.97]], "Si": [[8.68, 1.97, 4.24], [0.71, 2.77, 2.6], [5.15, 6.45, 7.8], [5.48, 3.89, 0.75], [3.9, 0.89, 8.14], [2.49, 1.5, 0.41], [6.46, 5.45, 3.73], [7.19, 3.29, 2.29], [4.27, 8.32, 0.42], [4.88, 4.71, 5.31], [0.89, 2.42, 8.32], [4.83, 3.8, 7.79], [3.63, 3.87, 2.31], [9.16, 5.08, 5.11], [7.59, 3.43, 8.51]]}}, "density": {"method": "It's an input.", "g_per_cm3": 2.81}, "pressure": {"method": "The static pressure at that density, in r²SCAN+rVV10 by our DFT code.", "known_error": "It was within 1.5 GPa of VASP's in 19 films. It depends on the quench, and isn't a prediction of a deposited film's stress.", "gpa": -1.9}, "thermal_conductivity": {"method": "Calculated by the harmonic theory of Allen and Feldman, in r²SCAN+rVV10 without spin, by our plane-wave PAW DFT code. That relaxed the cell's atoms again at its volume, to 0.003 eV/Å, and found its force constants by perturbation theory, at 500 eV and the k-point (¼, ¼, ¼). They were interpolated to 4×4×4 wavevectors. The long-ranged forces of the Born charges are left out in this cell, where the filled and empty levels at that k-point, which may be a defect's, lie within 0.5 eV, and the levels there are smeared by 0.05 eV. A mode's diffusivity sums its couplings to the others by the heat flux, and we gave that sum's delta function a Gaussian's standard deviation of 2.4 meV, which is four spacings of the lower half of the modes. The modes have Bose–Einstein statistics, and the structure is frozen at every temperature. Anharmonicity, the long free paths of sound waves, any electrons' heat and a film's interfaces are left out.", "known_error": "It failed its check, and can read far too low. For 17 films of silicon nitride, silicon and carbon at room temperature, it gave a median 0.7 of the measured value, and 0.4 to 1.0 for eight in ten. It told them apart no better than one constant does. Hydrogenated silicon came out at a third of the measured value, and a bulk diamond-like carbon at under a tenth. Three carbon films read 0.8 to 1.5 at room temperature, and 0.4 to 0.9 at 100 K.", "cautions": ["Some of these results are doubtful; see the notes after them."], "at_300_k_w_per_m_k": 1.49, "along_x_y_and_z_at_300_k_w_per_m_k": [1.78, 1.08, 1.61], "by_temperature_w_per_m_k": {"100 K": 0.415, "150 K": 0.734, "200 K": 1.03, "250 K": 1.28, "300 K": 1.49, "400 K": 1.78, "500 K": 1.97, "600 K": 2.09}, "notes_on_the_results": {"cautions": ["In this cell, halving or doubling the Gaussian changes the value at 100 K by 28%."]}}, "notes_on_the_results": {"remarks": ["1 of the 6 melts ended with crystallites or stacked layers, and is left out."]}, "run_times": ["r²SCAN+rVV10 relaxation, perturbation theory and Allen–Feldman sums in our DFT code (100 atoms): 363 s on 16 vCPUs (AMD EPYC)."]}